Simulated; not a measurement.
{"formula": "La2YMg", "space_group": "I4/mmm", "property": "a calculation that gave no result", "of": {"calculation": "the spins' linear response", "settings": {"transition": "Néel", "functional": "r2SCAN"}}, "method": {"name": "the spins' linear response, for the crystal as relaxed in r²SCAN", "program": "dft"}, "notes": ["The remaining notes are on the crystal's structure and ground state.", "r²SCAN can give a metal moments that are too large, or that the real one lacks, and can choose the wrong order."], "structure": {"cell": {"a": 5.418, "c": 18.4}, "sites": [["La", "4c", 0, 0.5, 0], ["La", "4e", 0, 0, 0.139], ["Y", "4e", 0, 0, 0.3579], ["Mg", "4d", 0, 0.5, 0.25]], "relaxed_in": "r²SCAN", "starting_structure": "a calculated one from the Alexandria database"}, "ground_state": {"method": "r²SCAN", "program": "dft", "energy_above_hull_meV_per_atom": 16, "magnetic_order": "antiferromagnetic"}, "notes_on_the_results": {"notes": ["The calculation in r²SCAN gave no ordering temperature. The response couldn't be completed, as happens where a moment dies on the finer mesh or the state is unstable, so there are no values."]}, "run_times": {"this_calculation": ["r²SCAN single point (16 atoms, 36 k-points, spin-polarised, light settings): 27 s on 4 vCPUs (AMD EPYC).", "r²SCAN single point with exchange couplings, stopped by an error (16 atoms, 300 k-points, spin-polarised): 3.1 min on 16 vCPUs (AMD EPYC).", "Together these used 51 vCPU-minutes."]}}